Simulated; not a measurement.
{"formula": "Ag2NiGaF7", "space_group": "Imma", "property": "effective masses", "method": {"name": "r²SCAN+U without spin–orbit coupling or phonons, as the bare bands' conductivity masses, averaged over each edge's carriers at 300 K", "program": "The DFT code and BoltzTraP2 26.3.1"}, "notes": ["A carrier's mass is the harmonic mean over directions.", "The distance to the next band is the least at one k-point, among the states within 0.1 eV of the edge.", "The moments are held in their order, which a real crystal may have lost at 300 K. Another order, even of nearly the same energy, can halve or double a heavy mass.", "Values are capped at 50 mₑ. A heavier mass is only rough, and the interpolation's noise can make it far too light.", "These masses can depend strongly on the U, and with the same U two codes differed by a quarter in one of our tests. Real carriers in such a crystal may hop as small polarons, which are left out.", "Coordinates of k are in the reciprocal axes of the conventional cell.", "The remaining notes are on the crystal's structure and ground state.", "In our tests on five chlorides and bromides, the gap in r²SCAN with a U was up to 1.5 eV too narrow. We have tested no fluoride, whose gap may be several eV too narrow.", "r²SCAN+U can choose the wrong magnetic order, or give one to a crystal that really has none."], "caution": "Some of these results are doubtful; see the notes after them.", "values": {"electron_mass_mₑ": 0.52, "electron_masses_by_direction_mₑ": {"along a": 0.5, "along b": 0.52, "along c": 0.54}, "electron_density_of_states_mass_mₑ": 0.51, "effective_density_of_conduction_states_at_300_K_per_cm3": 9.3e+18, "conduction_bottom_at": "Γ", "distance_to_the_next_conduction_band_of_its_spin_eV": 2.13, "hole_mass_mₑ": 30, "hole_masses_by_direction_mₑ": {"along b": 19, "along a": 33, "along c": "over 50"}, "hole_density_of_states_mass_mₑ": 23, "effective_density_of_valence_states_at_300_K_per_cm3": 2.8e+21, "valence_top_at": "zone-boundary point k = (0.5, 0, 0.5)", "distance_to_the_next_valence_band_of_its_spin_eV": 0.0}, "structure": {"cell": {"a": 7.264, "b": 10.22, "c": 7.688}, "sites": [["Ag", "4a", 0, 0, 0], ["Ag", "4c", 0.25, 0.25, 0.25], ["Ni", "4d", 0.25, 0.25, 0.75], ["Ga", "4b", 0, 0, 0.5], ["F", "4e", 0, 0.25, 0.8532], ["F", "8h", 0, 0.0906, 0.2832], ["F", "16j", 0.1892, 0.114, 0.5715]], "relaxed_in": "r²SCAN+U (U = 2.4 eV on Ni)", "starting_structure": "a calculated one from the Materials Cloud three-dimensional crystals database, as copied in the data set Massive Atomic Diversity"}, "ground_state": {"method": "r²SCAN+U", "program": "dft", "energy_above_hull_meV_per_atom": 2, "magnetic_order": "antiferromagnetic"}, "notes_on_the_results": {"notes": ["Holes, whose edge lies at the zone-boundary point k = (0.5, 0, 0.5): 19.3 mₑ along b, 33.1 along a and 61 along c, with a harmonic mean of 30.4. Their density-of-states mass, with all bands and valleys, is 23.1 mₑ. At the edge's own wavevector, the next band of its spin lies 0.09 eV lower. Among the states within 0.1 eV of the edge, that vertical distance falls to zero.", "The gap of these bands, 2.07 eV, is well under HSE06's, 3.65, but HSE06 can overstate the gaps of such compounds, so either may be the nearer."], "on_the_method": {"known_error": "We have no test on magnets or on bands as narrow as its holes', whose masses depend strongly on the functional and the U, and whose real carriers often hop as small polarons."}}, "run_times": {"this_property": ["r²SCAN+U single point with band energies, 6 runs (22 atoms, 5×5×5 k-mesh, spin-polarised): from 16 s (bands at 1 k-point) to 65 s (bands at 320 k-points) on 16 vCPUs (AMD EPYC), summing to 3.7 min.", "BoltzTraP2, band interpolation and Boltzmann transport (22 atoms, 14 bands, 426 irreducible k-points): 8 s on 4 vCPUs (Intel Xeon).", "Together these used 60 vCPU-minutes."]}}